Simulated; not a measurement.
{"property": "capture of carriers at a defect's level", "host": "bixbyite In₂O₃", "formula": "In2O3", "space_group": "Ia-3", "defect": "Co on a site of In", "symbol": "Co_In", "level": "(+1/0)", "lies_on": "site 1 of In's 2 kinds (6 O at a mean 2.18 Å in the crystal)", "method": "Every value is calculated by DFT, and not measured, in our plane-wave PAW DFT code. Each is under its method's name: the screened hybrid HSE06; DD-r²SCAN, which is r²SCAN with a share of 1/ε∞ = 0.232 of unscreened exact exchange; the middle-range hybrid HISS; or plain r²SCAN, whose gap is too narrow. The cell has 160 sites, on r²SCAN's lattice, with one mean-value k-point and smooth cutoffs centred on 510 eV (HSE06 and HISS) and 540 eV (DD-r²SCAN and r²SCAN). Each charge's start came from a search of many sites, shapes and spins in r²SCAN and HSE06. HSE06 relaxed those starts. To find two states that a downhill path joins, one charge's structure is then given the other charge and relaxed. Each method relaxed both states at those spins, and followed each along the line through the minima, with closed shells kept unpolarised. Lower electronic states were searched for at both minima's structures, and not at the other points. The points take a looser SCF tolerance than the default, which moved a test's energy by under 0.2 meV. Where the carrier leaves its orbital on the defect, the difference of the two curves is extended as a straight line. Levels have Kumagai and Oba's correction (Phys. Rev. B 89, 195205), and count from that method's own band edges. The ions beyond the cell are added, as a second vibration that a point charge displaces, to the relaxation energies, Huang–Rhys factors, light, barriers and cross-sections. Cross-sections follow Alkauskas, Yan and Van de Walle (Phys. Rev. B 90, 075202), on each method's anharmonic curves. All take HSE06's electron–phonon coupling with the bands within 26 meV of the edge, uncorrected for the cell's charge, and a point charge's Sommerfeld factor at HSE06's harmonic mean mass. That analysis is by our own code. There is no spin–orbit coupling, dispersion term, vibrational entropy or narrowing of the gap by vibrations.", "lab_check": {"result": "This kind missed most of the marks that were set before it was compared with measurements. Only its levels passed. The figures are HSE06's, mostly for Si, Ge and GaN, and no gate oxide or silicon nitride was checked.", "levels": "Passed in HSE06 and DD-r²SCAN, and missed in the other two. 55 of 57 were found, and missed by 0.13 eV on average (10% of the gap), and by up to 0.67. DD-r²SCAN's missed by 0.13, HISS's by 0.18 and r²SCAN's by 0.28. Differences within a host missed by 0.14 eV, which is 90% of their mean size, though those over 0.2 eV had the right sign in 93% of pairs. The only three in oxides (Ga₂O₃ and ZnO) were all about 0.4 eV too shallow (34 to 71% of their depth). HSE06's gaps of GaN and AlN are 8% too narrow, and the other hybrids' 5 to 16% too wide. Oxides' gaps may be further off.", "relaxation_energies": "Missed. 20 were too large by 0.17 eV on average (53% of the measured mean), as an offset and not a factor, and the other hybrids' were larger still. In GaN about 0.07 eV of that comes from how the measured ones are defined. Changes within a host were good to 28%, and those over 0.1 eV had the right sign in 96% of pairs. Ten phonon energies were 37% too low, largely as they leave out the ions beyond the cell.", "light": "Missed. All 16 energies were too low, by 0.45 eV on average (17%; DD-r²SCAN's missed by 12% and HISS's by 11%) and by up to 1.3 in ZnO, though changes over 0.2 eV within a host all had the right sign. Ten widths in GaN were within 11% on average, but their order was unreliable.", "cross_sections": "Missed badly. 30 of 44 got a value. The 16 that release under three times their relaxation energy were off by a median factor of 10, and by up to 10⁵. The other 14 were off by a median factor of about 6,000, and by up to 10¹⁰ or more, nearly all too low, as were all 7 at attractive centres.", "barriers": "Missed. The cross-sections' own had a value for only 11, which missed by 0.02 eV on average, or as much as their size. Of the 16 classical barriers on the curves, 8 were under 0.1 eV, and the rest were 0.12 to 2.3 eV. So a high barrier or a small cross-section here doesn't show that the real capture is slow."}, "known_error": "A random sample, of 69 levels of 25 defects, was repeated in HSE06 in a cell about twice as large, at one k-point. In gaps over 2 eV the levels moved by 0.3% of the gap on average, the relaxation energies by 1.5% of their mean and the barriers by 5% of theirs. In narrower gaps those were 1.3%, 7% and 27%, the last mostly in a few cases. Cross-sections typically moved under twofold, but at worst by over 10⁵ (in Ge). By the later, fuller set of those repeats, about one in nine distances between the minima, and one in seven Huang–Rhys factors, moved by 10% or more. Searching 26 crossings in all coordinates changed their barriers by about 20% of their mean, and lowered 5 by over 0.1 eV. In a small cell, VASP's HSE06 repeated 172 sums of the two relaxation energies to 0.3% of their mean in the wider gaps, and to 0.5% in the narrower. In one more it ended in another electronic state, and was 55% higher. A barrier that rests on an extended curve is rough. Searching 47 defects again, with three times the random moves, found a state that was over 0.1 eV lower at 5 of their 154 stable charges (3%), all in oxides.", "definitions": "Q is the mass-weighted distance along the straight line from the higher charge's minimum (x = 0) to the lower's (x = 1). A charge's relaxation energy is its energy at the other's structure above its own minimum. Its phonon energy is from the cell's curvature along Q about that minimum, and its Huang–Rhys factor counts the phonons in its relaxation. A barrier on the curves is the least classical energy at which the two states meet, with the carrier at its band's edge. Tunnelling or a crossing off the line can make a real activation energy far lower, and a repulsive centre's field adds to it. Marcus's is (released − λ)²/4λ, for the mean relaxation energy λ, where the two are within twofold. A capture is inverted if it releases more than the final charge's relaxation energy. Light's energies are vertical ones, between the level and that band's edge. They're given where they lie in the gap and both charges keep the carrier on the defect, and don't show that it glows. A width is at half height, for a Gaussian. It takes one vibration along the line for all those in the cell, and so is narrower than they would give wherever soft and stiff ones both take part. A cross-section is for direct capture by many phonons alone, into one final structure, and is the coefficient over √(3kT/m), with the density-of-states mass. It leaves out capture through excited or hydrogen-like states, other vibrations, Auger capture and light, so a real one can be far larger. The carrier is taken to be in its band, though many oxides trap holes by themselves. A host's atom between the sites, with an empty site beside it, has sometimes just swung aside by about 1 Å, with its bonds whole. A small v is a vacancy.", "notes_with_values_in_HSE06_unless_they_name_another_method": ["In this host HSE06 traps a hole with no defect, about 0.12 eV from its band's edge. So a defect binds one only by as much as its level is deeper than that.", "Some of these results are doubtful; see the notes after them."], "band_gap_eV": {"HSE06": 2.6, "DD-r²SCAN": 3.52, "HISS": 3.55, "r²SCAN": 1.67}, "level_above_valence_band_eV": {"HSE06": 0.55, "DD-r²SCAN": 0.75, "HISS": 0.59, "r²SCAN": 0.59}, "distance_between_the_minima_u½Å": {"HSE06": 2.58, "DD-r²SCAN": 2.4, "HISS": 2.61, "r²SCAN": 2.65}, "longest_move_of_an_atom_Å": {"HSE06": 0.24, "DD-r²SCAN": 0.21, "HISS": 0.22, "r²SCAN": 0.28}, "part_of_each_relaxation_energy_from_ions_beyond_the_cell_eV": 0.22, "states": [{"charge": 1, "net_spin_μB": 3, "structure_in_HSE06": "One Co lies on a 6-fold site of In, with 6 O at 1.80 to 2.16 Å.", "relaxation_energy_eV": {"HSE06": 0.7, "DD-r²SCAN": 0.67, "HISS": 0.75, "r²SCAN": 0.71}, "phonon_energy_meV": {"HSE06": 32, "DD-r²SCAN": 31, "HISS": 31, "r²SCAN": 35}, "Huang_Rhys_factor": {"HSE06": 18.0, "DD-r²SCAN": 18.0, "HISS": 20.0, "r²SCAN": 17.0}}, {"charge": 0, "net_spin_μB": 4, "structure_in_HSE06": "One Co lies on a 6-fold site of In, with 6 O at 2.02 to 2.09 Å.", "relaxation_energy_eV": {"HSE06": 1.1, "DD-r²SCAN": 1.03, "HISS": 1.19, "r²SCAN": 0.97}, "phonon_energy_meV": {"HSE06": 29, "DD-r²SCAN": 31, "HISS": 31, "r²SCAN": 26}, "Huang_Rhys_factor": {"HSE06": 34.0, "DD-r²SCAN": 30.0, "HISS": 35.0, "r²SCAN": 32.0}}], "electron_capture": {"reaction": "Co_In(+1) + e⁻ → Co_In(0)", "centre": "attractive", "energy_released_eV": {"HSE06": 2.06, "DD-r²SCAN": 2.77, "HISS": 2.96, "r²SCAN": 1.08}, "barrier_rests_on_an_extended_curve_in": "r²SCAN", "barrier_on_the_curves_eV": {"r²SCAN": 0.0}, "Marcus's_barrier_eV": {"HSE06": 0.37, "DD-r²SCAN": 1.08, "HISS": 1.02, "r²SCAN": 0.02}, "emitted_light_eV": {"HSE06": 0.96, "DD-r²SCAN": 1.73, "HISS": 1.76, "r²SCAN": 0.11}, "its_width_at_0_K_eV": {"HSE06": 0.54, "DD-r²SCAN": 0.54, "HISS": 0.57}, "absorbed_light_that_frees_the_carrier_eV": {"DD-r²SCAN": 3.43}, "doubts_on_the_cross_section": "An attractive centre often captures much faster through its hydrogen-like states.", "direct_multiphonon_cross_section_at_300_K_cm²": {"HSE06": 9.1e-17, "DD-r²SCAN": 3.3e-20, "HISS": 8.3e-20}, "its_range_among_the_hybrids_in_decades": 3.4, "in_HSE06": {"coupling_eV_per_u½Å": 0.045, "coupling_taken_at": "Co_In(+1)", "Sommerfeld_factor_at_300_K": 7.3, "coefficient_at_300_K_cm³_per_s": 2.3e-09, "cross_section_cm²": {"150 K": 4.2e-17, "450 K": 1.7e-16}, "its_activation_energy_near_300_K_eV": 0.04}}, "hole_capture": {"reaction": "Co_In(0) + h⁺ → Co_In(+1)", "centre": "neutral", "energy_released_eV": {"HSE06": 0.55, "DD-r²SCAN": 0.75, "HISS": 0.59, "r²SCAN": 0.59}, "barrier_rests_on_an_extended_curve_in": "DD-r²SCAN", "barrier_on_the_curves_eV": {"HSE06": 0.01, "DD-r²SCAN": 0.0, "HISS": 0.01, "r²SCAN": 0.01}, "Marcus's_barrier_eV": {"HSE06": 0.03, "DD-r²SCAN": 0.0, "HISS": 0.04, "r²SCAN": 0.02}, "emitted_light_eV": {"DD-r²SCAN": 0.09}, "absorbed_light_that_frees_the_carrier_eV": {"HSE06": 1.65, "DD-r²SCAN": 1.79, "HISS": 1.78, "r²SCAN": 1.56}, "no_cross_section": "No usable electron–phonon coupling was obtained."}, "agreement_between_methods": {"the_level_lies": {"in the gap's lower half": "HSE06, DD-r²SCAN, HISS and r²SCAN"}, "the_lower_barrier_on_the_curves_is": {"the hole's": "HSE06, DD-r²SCAN and HISS", "neither, within 0.05 eV or both too high": "r²SCAN"}, "the_electron's_capture_is": {"inverted": "HSE06, DD-r²SCAN, HISS and r²SCAN"}, "the_hole's_capture_is": {"not inverted": "HSE06, HISS and r²SCAN", "inverted": "DD-r²SCAN"}, "range_of_λ_among_the_hybrids_as_percent_of_its_mean": 13}, "atoms_in_HSE06": {"orbital_that_takes_the_carrier": "By Löwdin's projections at x = 0.5 and one k-point, which can make like atoms differ, it has 17% on Co1 (mostly d), 17% on O1 (mostly p), 17% on O2 (mostly p), 13% on O3 (mostly p) and 13% on O4 (mostly p), and 2% on the half of the atoms that is furthest from the defect.", "bonds_and_near_distances_that_change_most_Å_from_+1_to_0": ["O1–Co1 1.799 → 2.018", "O2–Co1 1.799 → 2.018", "O1–In2 2.443 → 2.240", "In1–O2 2.443 → 2.241", "O1–In4 2.295 → 2.174", "In3–O2 2.295 → 2.174"], "columns": "atom | place at x = 0, in Å from the defect's middle | move to x = 1, in Å | moments at x = 0 and 1, in μB | Bader charges likewise", "nearest_atoms": ["Co1 | 0.00 0.00 0.00 | 0.00 0.00 0.00 | 2.60 3.22 | 1.82 1.81", "O1 | 1.16 -0.69 1.19 | 0.10 -0.17 0.13 | 0.11 0.13 | -1.13 -1.28", "O2 | -1.16 0.69 -1.19 | -0.10 0.17 -0.13 | 0.11 0.13 | -1.13 -1.28", "O3 | -0.85 1.29 1.29 | -0.05 0.06 0.03 | -0.03 0.10 | -1.21 -1.29", "O4 | 0.85 -1.29 -1.29 | 0.05 -0.06 -0.03 | -0.03 0.10 | -1.21 -1.29", "O5 | 1.39 1.35 -0.94 | -0.04 -0.05 0.04 | 0.09 0.10 | -1.27 -1.29", "O6 | -1.40 -1.35 0.94 | 0.03 0.05 -0.04 | 0.09 0.10 | -1.27 -1.29", "In1 | 0.06 2.56 -2.17 | -0.07 -0.05 0.01 | 0.01 0.01 | 1.96 1.97", "In2 | -0.06 -2.56 2.17 | 0.07 0.05 -0.01 | 0.01 0.01 | 1.96 1.97", "In3 | -2.88 -0.05 -2.52 | 0.02 0.04 0.01 | 0.01 0.01 | 1.97 1.97", "In4 | 2.88 0.05 2.52 | -0.02 -0.04 -0.01 | 0.01 0.01 | 1.97 1.97", "O7 | 3.97 -1.41 1.34 | 0.09 -0.01 0.00 | 0.00 0.01 | -1.30 -1.31"]}, "curves_in_HSE06": {"columns": "x | Q in u½Å | the cell's energy in eV above its own minimum, of Co_In(+1) | of Co_In(0). Brackets mark a point that the curve leaves out, as one charge's electrons are changing their state there or before it, and a dash one that wasn't obtained.", "points": ["-1.32 | -3.41 | 2.652 | –", "-1.04 | -2.70 | 1.449 | (3.952)", "-0.75 | -1.94 | 0.650 | 3.205", "-0.46 | -1.18 | 0.205 | 2.056", "0.00 | 0.00 | 0.000 | 0.876", "0.25 | 0.65 | 0.045 | 0.469", "0.50 | 1.29 | 0.160 | 0.199", "0.75 | 1.94 | 0.310 | 0.047", "1.00 | 2.58 | 0.475 | 0.000", "1.43 | 3.68 | (0.703) | 0.102", "2.03 | 5.23 | – | 0.685", "2.42 | 6.25 | – | 1.412", "2.87 | 7.41 | – | 2.612"]}, "host_crystal": {"primitive_cell_Å": ["5.0785 5.0785 5.0785", "5.0785 -5.0785 -5.0785", "-5.0785 5.0785 -5.0785"], "supercell_matrix": [[-1, 1, 0], [-1, -1, -2], [-1, -2, -1]], "nearest_image_Å": 14.4, "means_over_directions_in_r²SCAN": {"optical_permittivity": 4.31, "static_permittivity": 10.5, "mean_longitudinal_optical_phonon_meV": 70}, "masses_of_one_band_and_valley_in_HSE06": {"electron": {"density_of_states": 0.22, "harmonic_mean": 0.22}, "hole": {"density_of_states": 5.0, "harmonic_mean": 4.4}}}, "notes_on_the_results": {"notes_with_values_in_HSE06_unless_they_name_another_method": ["This Co_In(+1) lies 0.33 eV above the lowest that was found at that charge, which has a net spin of 1 μB against this one's 3. The level between the two charges' lowest states is at 0.88 eV from the valence band's edge.", "At the other charge's structure Co_In(+1) has a lower electronic state than the one whose values are given: by 0.26 eV in r²SCAN (net spin 1 μB).", "In r²SCAN the search's lowest Co_In(0) had a net spin of 0 μB, but that method's values here are at HSE06's spin.", "At its own structure Co_In(0) has a lower electronic state than the one whose values are given: by 0.14 eV in r²SCAN (net spin 0 μB).", "One carrier changes the net spin by only 1 μB, so no single capture joins the two charges' lowest states."]}, "run_times": ["HSE06 relaxation and search for lower electronic states in our DFT code, 4 runs (160 atoms): 53 to 115 s each on one H100.", "HSE06 in our DFT code: both charges' relaxations, the points of both curves, and the searches for lower electronic states (160 atoms): 500 s on one H100.", "HSE06 relaxation of the perfect supercell, and band edges in the primitive cell, in our DFT code (160 atoms): 18 s on one H200.", "HSE06 electron–phonon couplings with the band edges in our DFT code (160 atoms): 191 s on one H100.", "DD-r²SCAN in our DFT code: both charges' relaxations, the points of both curves, and the searches for lower electronic states (160 atoms): 828 s on one H100.", "DD-r²SCAN relaxation of the perfect supercell, and band edges in the primitive cell, in our DFT code (160 atoms): 17 s on one H100.", "HISS in our DFT code: both charges' relaxations, the points of both curves, and the searches for lower electronic states (160 atoms): 656 s on one H100.", "HISS relaxation of the perfect supercell, and band edges in the primitive cell, in our DFT code (160 atoms): 38 s on one H200.", "r²SCAN in our DFT code: both charges' relaxations, the points of both curves, and the searches for lower electronic states (160 atoms): 2,941 s on 32 vCPUs (AMD EPYC 9755).", "r²SCAN relaxation of the perfect supercell, and band edges in the primitive cell, in our DFT code (160 atoms): 28 s on 32 vCPUs (AMD EPYC)."]}